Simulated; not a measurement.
{"formula": "SrPmAgS3", "space_group": "P2_1/m", "property": "refractive index and optical absorption", "method": {"name": "r²SCAN by independent particles, moved to HSE06's gap, without excitons, local fields, phonons or spin–orbit coupling", "program": "our DFT code", "known_error": "We have no test with 4f electrons held in the core, and in our tests on 54 other crystals with direct gaps over 1.2 eV, it missed the refractive index measured below the gap by 3% on average."}, "notes": ["The 4f electrons of Pm are held in the core, so every transition from or to them is missing, and the real crystal can absorb light below these onsets.", "The onsets share the error of HSE06's gap. In our tests on 80 compounds of Cu or Ag, HSE06 missed the measured gap by 0.35 eV on average, and was usually too narrow.", "Coordinates of k are in the reciprocal axes of the conventional cell.", "The remaining notes are on the crystal's structure and ground state.", "Pm is calculated as trivalent, with its 4f electrons held in the core, so their moment and levels are left out. Its PAW file is pslibrary's, regenerated with an added f projector that was set by agreement with VASP.", "r²SCAN puts Cu's and Ag's filled d levels too high, so such a compound's gap is typically 0.6 to 1.1 eV too narrow, and can close."], "caution": "Some of these results are doubtful; see the notes after them.", "structure": {"cell": {"a": 8.375, "b": 4.079, "c": 8.947, "beta": 103.26}, "sites": [["Ag", "2e", 0.0941, 0.25, 0.0844], ["Sr", "2e", 0.1907, 0.25, 0.731], ["Pm", "2e", 0.6718, 0.25, 0.6707], ["S", "2e", 0.1026, 0.25, 0.3692], ["S", "2e", 0.5664, 0.25, 0.3434], ["S", "2e", 0.7563, 0.25, 0.9962]], "relaxed_in": "r²SCAN", "starting_structure": "a calculated one from the Alexandria database"}, "values": {"refractive_index_at_long_wavelengths": 2.38, "electronic_permittivity": 5.68, "refractive_index_at_589_nm": 2.54, "refractive_index_at_589_nm_by_polarisation": {"at 38° from a": 2.51, "at 51° from c": 2.55, "along b": 2.56}, "birefringence_at_long_wavelengths": 0.038, "birefringence_at_589_nm": 0.048, "abbe_number": null, "onset_of_direct_absorption_at_1_per_μm_eV": 2.72, "onset_above_band_gap_eV": 0.82, "onset_of_direct_absorption_at_10_per_μm_eV": 3.61, "direct_absorption_at_589_nm_per_μm": 0.0094, "efficiency_of_an_ideal_solar_cell_0.5_μm_thick_by_direct_absorption_percent": 7.8}, "ground_state": {"method": "r²SCAN", "program": "our DFT code", "energy_above_hull_meV_per_atom": 12, "magnetic_order_without_4f_moments": "none"}, "notes_on_the_results": {"notes": ["Every transition is moved up by 0.56 eV, which makes the least direct gap 1.92 eV, as in HSE06. That is also its band gap, to within 0.02 eV.", "The transition across r²SCAN's least direct gap, at the zone-boundary point k = (0, 0, 0.5), is forbidden or nearly so: its Kane energy 2|p|²/m is under 0.01 eV. The first transition at that point whose mean Kane energy is 1 eV or more lies 1.66 eV higher.", "Direct absorption that is under 1 per μm, but can still matter in a thick piece, begins at the least direct gap of 1.92 eV.", "Some polarisation reaches 1 per μm at 2.39 eV, and at 2.75 eV all of them do, a spread of 0.36 eV. The first polarisation lies nearly perpendicular to the bc plane and the last at 15° from c, 81° apart. In between, the strongest absorption falls back to 1.2 per μm, at 2.58 eV.", "Up to 9 eV, the mean ε₂, smoothed by 0.1 eV, has peaks of 6.3 at 4.2 eV, 7.7 at 6.5 eV and 7.6 at 7.1 eV.", "Light of 589 nm lies above the direct gap, so the index there is the real part of a complex one, which we haven't tested and which can change fast with the wavelength. The mean index rises by 0.1455 from 656 to 486 nm, for an Abbe number of 10.6, which doesn't count, since the crystal absorbs at or near those wavelengths.", "Sunlight (AM1.5G) offers 17.0 mA/cm² above the band gap of 1.90 eV, of which a film 500 nm thick on a mirror, with no reflection at its front, absorbs 5.4. With only the radiative loss of a perfect absorber with that gap, a film's efficiency would be 7.8%."]}, "run_times": {"this_property": ["Our DFT code, HSE06 single point with band energies (12 atoms, 48 k-points, bands at 2 k-points): 2.5 min on 16 vCPUs (Intel Xeon).", "Our DFT code, r²SCAN single point with independent-particle optics (12 atoms, 60 k-points, 30-point k-mesh for the optics, 133 bands, k·p interpolation between the k-points): 92 s on 4 vCPUs (Intel Xeon).", "Our DFT code, r²SCAN single point with independent-particle optics (12 atoms, 60 k-points, 1 k-point for the optics, 39 empty bands): 27 s on 4 vCPUs (Intel Xeon).", "Together these used 47 vCPU-minutes."]}}